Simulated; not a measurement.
{"formula": "Y2NiSi", "space_group": "Amm2", "property": "electric field gradients and quadrupole couplings", "method": {"name": "r²SCAN", "program": "our DFT code", "known_error": "In our tests on 74 crystals, 83 quadrupole couplings of various elements lay typically 10% from the measured ones, and within 25% four times in five, though small ones can be far off."}, "notes": ["The gradients are for atoms at rest. Vzz is the tensor's principal value of largest size. A coupling is the size of eQVzz/h, for the isotope's tabulated quadrupole moment Q (Stone, IAEA, INDC(NDS)-0833, 2021). A site's number counts its element's sites in the structure's order.", "The gradient at Ni is less sure than the known error says. In our repeats of gradients over 0.3 × 10²¹ V/m² that passed our other checks, our DFT code's and VASP's sizes differed by over a quarter at 17 of 48 sites of Ni and 12 of 44 of Ir, against 4% of all others."], "caution": "Some of these results are doubtful; see the notes after them.", "structure": {"cell": {"a": 4.041, "b": 3.984, "c": 10.626}, "sites": [["Y", "2a", 0, 0, 0], ["Y", "2b", 0.5, 0, 0.2781], ["Ni", "2a", 0, 0, 0.7031], ["Si", "2b", 0.5, 0, 0.5722]], "relaxed_in": "r²SCAN", "starting_structure": "a calculated one from the Alexandria database"}, "values": {"sites": {"Y1": {"Vzz_1e21_V_per_m2": 1.95, "asymmetry": 0.25}, "Y2": {"Vzz_1e21_V_per_m2": -1.75, "asymmetry": 0.64}, "Ni": {"Vzz_1e21_V_per_m2": 5.8, "asymmetry": 0.56, "Vzz_axis": "along b", "isotope": "61Ni", "quadrupole_coupling_size_MHz": 22.7, "highest_NQR_line_MHz": 11.9}, "Si": {"Vzz_1e21_V_per_m2": -0.9, "asymmetry": 0.59}}}, "ground_state": {"method": "r²SCAN", "program": "our DFT code", "energy_above_hull_meV_per_atom": 44, "magnetic_order": "none"}, "notes_on_the_results": {"notes": ["By Löwdin's projections, Ni's d orbitals hold 8.87 electrons, and dxy + dx²−y² − (dxz + dyz)/2 − dz² is −0.05, with z along the axis of Vzz. These counts move charge from anions to cations, so they compare only between sites with like neighbours, and to about 0.03 electron. A positive imbalance makes Vzz more positive, but uneven p orbitals, which aren't counted, often outweigh it.", "At Y1, Y2 and Si, a coarser mesh of k-points may change the gradient by up to a quarter, or by 0.04 × 10²¹ V/m² where it is small.", "The remaining notes are on the crystal's structure and ground state.", "Another structure of this formula, one from Alexandria in space group P2_1/m, lies 11 meV per atom below the crystal."]}, "run_times": {"this_property": ["Our DFT code, r²SCAN single point with electric field gradients, 2 runs (4 atoms): 23 s (4,608 k-points) and 43 s (12,160 k-points) on 16 vCPUs (Intel Xeon).", "Our DFT code, r²SCAN single point (4 atoms, 2,646 k-points): 75 s on 4 vCPUs (Intel Xeon).", "Together these used 23 vCPU-minutes."]}}